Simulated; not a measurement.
{"formula": "Ca5Bi3F", "space_group": "I4/mcm", "property": "point defect", "of": {"defect": "F on Bi's site", "site": ["Bi", "8h", 0.3429, 0.8429, 0]}, "method": {"name": "HSE06 supercell at one k-point, with the atoms held where r²SCAN+rVV10 left them after a search in PBEsol, and corrected for its size", "program": "VASP 6.6.1, with our DFT code for the band gap and the permittivities, our DFT code for the step to the valence-band top, and pydefect 0.10.1 for the correction", "known_error": "This sort of defect wasn't checked systematically, but donors' levels deeper than 0.1 eV were 0.3 eV from measured ones on average, and anion vacancies' 0.5 eV. Any check of this hybrid's levels against measurement, here or in the notes, used r²SCAN's step from the supercell's highest filled level to the valence-band top. None was repeated with the hybrid's own step, which is used here. That step is calculated in our DFT code, and is taken to be the same in VASP."}, "notes": ["Charges from +2 to 0 were calculated, in a supercell of 72 atoms whose images lie 12.2 Å apart. There, at one mean-value k-point, away from Γ, VASP relaxed 13 defect structures with PBEsol, and then, with r²SCAN+rVV10, the best at each charge that the defect held. A relaxation stops, often at its first step in the second functional, once it is predicted to gain under 4 meV more in the first or 8 meV in the second, and that gain is counted. One that runs out of steps may have up to 50 meV left. The size correction (after Kumagai and Oba) uses a static permittivity of 18 to 25 by axis, from our DFT code's perturbation theory with r²SCAN. That functional gives this crystal a direct gap of only 0.48 eV, so the permittivity is a rough one, from a coarse k-mesh that avoids the points of high symmetry. Of two sites it is on the one that is lowest at a charge of +2, by 1.14 eV in PBEsol. Its other charges were started only there, and on another site its levels may differ.", "The remaining notes are on the crystal's structure and ground state.", "Without spin–orbit coupling, the gap in r²SCAN+rVV10 of a compound of Pb, Bi or Po can be far wider than the real one, as it is in PbTe and Bi₂Te₃.", "With spin–orbit coupling a gap in r²SCAN+rVV10 is usually too narrow, so it needn't be nearer the real one than the gap without."], "caution": "Some of these results are doubtful; see the notes after them.", "values": {"host_band_gap_eV": 0.42, "stable_charges": [2, 0], "further_charges_may_be_stable": true, "transition_levels": [{"charges": "+2/0", "above_valence_band_eV": 0.29, "below_conduction_band_eV": 0.14}]}, "structure": {"cell": {"a": 8.601, "c": 13.937}, "sites": [["Ca", "4c", 0, 0, 0], ["Ca", "16l", 0.1466, 0.6466, 0.1421], ["Bi", "4a", 0, 0, 0.25], ["Bi", "8h", 0.3429, 0.8429, 0], ["F", "4b", 0, 0.5, 0.25]], "relaxed_in": "r²SCAN+rVV10", "starting_structure": "a guess, made by putting other elements into another crystal's structure, and relaxing or resizing it with learned potentials"}, "ground_state": {"method": "r²SCAN+rVV10", "program": "our DFT code", "energy_above_hull_meV_per_atom": 0, "magnetic_order": "none"}, "notes_on_the_results": {"notes": ["VASP then ran HSE06 on three of the defect's structures and on the perfect cell, with the atoms held. Those are the states that were stable in r²SCAN or might become so, and the hybrid hasn't tested any other charge. The valence-band top is the perfect cell's highest level, moved by HSE06's own step from its k-point to the true top, and the gap of 0.4 eV is HSE06's by our DFT code. Spin–orbit coupling is left out, and may narrow that gap by up to about 1 eV. The step from the perfect cell's highest filled level to the valence-band top is 0.38 eV, by two HSE06 runs in our DFT code on r²SCAN+rVV10's structures: the perfect supercell at its one k-point, and the crystal's own cell on a k-mesh. Having only one k-point shifts that level, usually downwards through the exact exchange, and counting the step from it cancels that error.", "As the Fermi level rises through the gap, the defect's charge goes from +2 to 0. (+2/0) lies 0.29 eV above the valence-band top and 0.14 eV below the conduction-band bottom. It takes more than one electron at once (negative U), and there the charge +1 lies 0.12 eV higher by a hydrogen-like estimate. No negative state was found to be stable in the gap.", "Counting from the valence-band top, the study from r²SCAN+rVV10's energies, in the same gap, has (+2/0) at 0.23 eV. That study's figures are by VASP.", "At a charge of +2, it has 3 Ca at 2.29 to 2.33 Å, where Bi had 8 Ca at 3.10 to 3.28 Å (of which 5 Ca are now 3.79 to 4.60 Å away), and lies 1.3 Å off the site. At a charge of 0, it has 4 Ca at 2.26 to 2.41 Å and 1 F at 2.41 Å, where Bi had 8 Ca at 3.10 to 3.28 Å (of which 5 Ca are now 4.16 to 5.17 Å away), and lies 2.5 Å off the site.", "No run was made at a negative charge, since the search stops where PBEsol shows no level of the defect's own for more electrons, so such a state isn't ruled out. That near the valence-band top, and at so high a charge, (+2/0) may not lie in the gap at all, given the error of the correction for the cell's size.", "At a charge of 0 it has moved so far that it is really an interstitial beside a vacancy. Only the nearest neighbours are listed, so longer bonds may be left out."]}, "run_times": {"this_property": ["Our DFT code, r²SCAN single point, 2 runs (18 atoms): 12 s (16 k-points) and 19 s (75 k-points) on 4 vCPUs (AMD EPYC).", "Our DFT code, r²SCAN single point with band energies (18 atoms, 75 k-points, bands at 49 k-points): 19 s on 16 vCPUs (AMD EPYC).", "Our DFT code, r²SCAN single point with band energies (18 atoms, 75 k-points, bands at 3 k-points): 18 s on 4 vCPUs (AMD EPYC).", "Our DFT code, HSE06 single point with band energies (18 atoms, 32 k-points, bands at 1 k-point): 2.6 min on 16 vCPUs (AMD EPYC).", "Our DFT code, r²SCAN single point with band energies (18 atoms, 75 k-points, bands at 4 k-points): 16 s on 4 vCPUs (AMD EPYC).", "Our DFT code, r²SCAN DFPT permittivity and Born charges with their ground state (18 atoms, 16 k-points): 2.9 min on 16 vCPUs (AMD EPYC).", "Our DFT code, r²SCAN DFPT Γ-point phonons with their ground state (18 atoms, 16 k-points): 18 min on 16 vCPUs (AMD EPYC).", "pydefect, finite-size charge corrections, 12 runs: 2 to 3 s each on 4 vCPUs, summing to 29 s.", "Our DFT code, HSE06 single point of the perfect supercell for the step to the valence-band top (72 atoms, 1 k-point): 1.8 min on 16 vCPUs (Intel Xeon).", "Our DFT code, HSE06 single point with band edges for the step to the valence-band top (18 atoms, 64 k-points): 2.1 min on 16 vCPUs (Intel Xeon).", "Its runs, timed or not, include those on the perfect crystal, and the semilocal search for the defect's structures."]}}